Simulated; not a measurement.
{"formula": "C24H23NO5S", "space_group": "P1", "property": "refractive index and optical absorption", "method": {"name": "r²SCAN+rVV10 by independent particles, moved to HSE06's gap, without excitons, local fields, phonons or spin–orbit coupling", "program": "dft", "known_error": "In our tests on three crystals of molecules or rare-gas atoms the refractive index was 6 to 9% too high, partly because their relaxed cells are denser than the measured ones."}, "notes": ["Local fields, which are strong in a molecule or a molecular ion, would lower the index most along its bonds, and can halve the birefringence, though they hardly changed a carbonate's.", "The onsets rest on HSE06's gap, which is too narrow in such crystals, and leave out excitons, which lower a real edge and so take back much of that error, or reverse it. In our two tests, that gap lay 0.3 and 0.4 eV above the measured edge of absorption.", "Coordinates of k are in the reciprocal axes of the conventional cell.", "The remaining notes are on the crystal's structure and ground state.", "In a crystal of molecules, the gap in r²SCAN+rVV10 was typically 35 to 45% narrower than by G₀W₀ in our tests."], "caution": "Some of these results are doubtful; see the notes after them.", "values": {"refractive_index_at_long_wavelengths": 1.76, "electronic_permittivity": 3.1, "refractive_index_at_589_nm": 1.82, "refractive_index_at_589_nm_by_polarisation": {"at 39° from b": 1.63, "at 30° from a": 1.83, "at 27° from c": 1.98}, "birefringence_at_long_wavelengths": 0.283, "birefringence_at_589_nm": 0.343, "abbe_number": 16, "onset_of_direct_absorption_at_1_per_μm_eV": 2.99, "onset_above_band_gap_eV": 0.01, "onset_of_direct_absorption_at_10_per_μm_eV": 3.88, "direct_absorption_at_589_nm_per_μm": 0, "efficiency_of_an_ideal_solar_cell_0.5_μm_thick_by_direct_absorption_percent": 1.9}, "structure": {"cell": {"a": 7.838, "b": 8.188, "c": 8.565, "alpha": 77.38, "beta": 76.33, "gamma": 88.5}, "sites": [["C", "1a", 0, 0, 0], ["C", "1a", 0.0033, 0.0668, 0.273], ["C", "1a", 0.154, 0.9529, 0.3116], ["C", "1a", 0.2309, 0.0008, 0.4436], ["C", "1a", 0.3663, 0.2648, 0.7857], ["C", "1a", 0.4125, 0.9085, 0.6269], ["C", "1a", 0.4251, 0.4783, 0.1306], ["C", "1a", 0.4375, 0.3811, 0.0059], ["C", "1a", 0.4964, 0.179, 0.8494], ["C", "1a", 0.5112, 0.499, 0.385], ["C", "1a", 0.5375, 0.2455, 0.9749], ["C", "1a", 0.561, 0.4703, 0.2254], ["C", "1a", 0.636, 0.5105, 0.4726], ["C", "1a", 0.6635, 0.8618, 0.1194], ["C", "1a", 0.7393, 0.4558, 0.155], ["C", "1a", 0.743, 0.9319, 0.2189], ["C", "1a", 0.7551, 0.8559, 0.9602], ["C", "1a", 0.8142, 0.4977, 0.4021], ["C", "1a", 0.864, 0.4724, 0.2418], ["C", "1a", 0.9061, 0.4246, 0.6742], ["C", "1a", 0.9125, 0.0022, 0.1616], ["C", "1a", 0.9239, 0.928, 0.8995], ["C", "1a", 0.953, 0.5165, 0.4942], ["C", "1a", 0.9851, 0.7034, 0.4792], ["H", "1a", 0.0742, 0.4667, 0.4309], ["H", "1a", 0.0609, 0.1919, 0.2158], ["H", "1a", 0.1317, 0.0546, 0.952], ["H", "1a", 0.1822, 0.7031, 0.2767], ["H", "1a", 0.2622, 0.9735, 0.2009], ["H", "1a", 0.3113, 0.241, 0.6877], ["H", "1a", 0.3174, 0.9187, 0.7399], ["H", "1a", 0.3734, 0.5133, 0.4389], ["H", "1a", 0.4951, 0.8021, 0.6514], ["H", "1a", 0.4917, 0.0239, 0.577], ["H", "1a", 0.5598, 0.0717, 0.8088], ["H", "1a", 0.5317, 0.8076, 0.1651], ["H", "1a", 0.6344, 0.194, 0.0421], ["H", "1a", 0.5946, 0.531, 0.5966], ["H", "1a", 0.6725, 0.9304, 0.3445], ["H", "1a", 0.7592, 0.7746, 0.7644], ["H", "1a", 0.7813, 0.4412, 0.0291], ["H", "1a", 0.7867, 0.472, 0.7422], ["H", "1a", 0.8871, 0.2909, 0.6841], ["H", "1a", 0.9103, 0.0756, 0.3875], ["H", "1a", 1.0025, 0.4693, 0.1837], ["H", "1a", 0.9935, 0.927, 0.7742], ["H", "1a", 1.0113, 0.4416, 0.7335], ["O", "1a", 0.2172, 0.136, 0.4803], ["O", "1a", 0.297, 0.5689, 0.1562], ["O", "1a", 0.3239, 0.8756, 0.5078], ["O", "1a", 0.6755, 0.7811, 0.8685], ["O", "1a", 0.9003, 0.7832, 0.578], ["N", "1a", 0.1099, 0.7759, 0.3492], ["S", "1a", 0.2916, 0.4251, 0.8793]], "relaxed_in": "r²SCAN+rVV10", "starting_structure": "a measured one from the Crystallography Open Database"}, "ground_state": {"method": "r²SCAN+rVV10", "program": "dft", "energy_above_hull_meV_per_atom": 185, "magnetic_order": "none"}, "notes_on_the_results": {"notes": ["Every transition is moved up by 0.76 eV, which makes the least direct gap 2.99 eV, as in HSE06. That is also its band gap.", "The transition across r²SCAN+rVV10's least direct gap, at the zone-boundary point k = (0.5, −0.5, 0), is weak: its Kane energy 2|p|²/m is 0.04 eV, as a mean over polarisations. The first transition at that point whose mean Kane energy is 1 eV or more lies 2.59 eV higher.", "Some polarisation reaches 1 per μm at 2.99 eV, but from 3.20 to 3.83 eV none does, and only at 3.95 eV do they all. The first polarisation lies at 41° from b and the last at 46° from b, 55° apart. In between, the strongest absorption falls back to 0.00 per μm, at 3.34 eV.", "Up to 10 eV, the mean ε₂, smoothed by 0.1 eV, has 5 peaks, of which the lowest in energy and the most prominent are 3.4 at 4.0 eV, 1.5 at 4.6 eV, 3.0 at 5.9 eV and 2.6 at 6.5 eV.", "Sunlight (AM1.5G) offers 1.9 mA/cm² above the band gap of 2.99 eV, of which a film 500 nm thick on a mirror, with no reflection at its front, absorbs 0.8. With only the radiative loss of a perfect absorber with that gap, a film's efficiency would be 1.9%.", "A weaker band lies below the main absorption, and the onset at 1 per μm may be either's.", "The remaining notes are on the crystal's structure and ground state.", "Its volume ends 7% smaller than in the measured structure from which it began. The calculation leaves out thermal and zero-point expansion."]}, "run_times": {"this_property": ["HSE06 single point with band energies (54 atoms, 18 k-points, bands at 7 k-points): 42 s on 32 vCPUs (Intel Xeon).", "r²SCAN+rVV10 single point with independent-particle optics (54 atoms, 36 k-points, 18-point k-mesh for the optics, 208 bands, k·p interpolation between the k-points): 71 s on 16 vCPUs (Intel Xeon).", "r²SCAN+rVV10 single point with independent-particle optics (54 atoms, 36 k-points, 1 k-point for the optics, 70 empty bands): 75 s on 16 vCPUs (Intel Xeon).", "Together these used 61 vCPU-minutes."]}}